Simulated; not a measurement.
{"formula": "NaSbBr2Cl4", "space_group": "P4_2/m", "property": "refractive index and optical absorption", "method": {"name": "r²SCAN+rVV10 by independent particles, moved to HSE06's gap, without excitons, local fields, phonons or spin–orbit coupling", "program": "dft", "known_error": "In our tests on 54 crystals with direct gaps over 1.2 eV, it missed the refractive index measured below the gap by 3% on average, while Abbe numbers were about a quarter too high, and absorption near the edge was often only half the measured."}, "notes": ["If p, d or f levels of Sb form a band edge, spin–orbit coupling mixes them, which can brighten a weak or forbidden transition, though not one that parity forbids, and can shrink the spread between polarisations.", "The onsets share the error of HSE06's gap. In our tests on 31 oxides and halides of Zn, Cd, Ga, In, Ge, Sn or Sb, HSE06's gap was nearly always narrower than the measured one, by 0.55 eV on average.", "The remaining notes are on the crystal's structure and ground state.", "The gap of a halide in r²SCAN+rVV10 is typically 25 to 35% too narrow, by our tests."], "structure": {"cell": {"a": 6.379, "c": 10.798}, "sites": [["Na", "2e", 0, 0, 0.25], ["Sb", "2c", 0, 0.5, 0], ["Br", "4j", 0.2381, 0.1785, 0], ["Cl", "8k", 0.2182, 0.6532, 0.1576]], "relaxed_in": "r²SCAN+rVV10", "starting_structure": "a calculated one, made by putting other elements into a structure from the Materials Project or the Crystallography Open Database and relaxing it with the learned potential PET-OMat"}, "values": {"refractive_index_at_long_wavelengths": 1.9, "electronic_permittivity": 3.61, "refractive_index_at_589_nm": 1.98, "refractive_index_at_589_nm_by_polarisation": {"across c": 1.98, "along c": 1.97}, "birefringence_at_long_wavelengths": 0.017, "birefringence_at_589_nm": 0.016, "abbe_number": 12, "onset_of_direct_absorption_at_1_per_μm_eV": 2.88, "onset_above_band_gap_eV": 0.09, "onset_of_direct_absorption_at_10_per_μm_eV": 3.26, "direct_absorption_at_589_nm_per_μm": 0, "efficiency_of_an_ideal_solar_cell_0.5_μm_thick_by_direct_absorption_percent": 5.9}, "ground_state": {"method": "r²SCAN+rVV10", "program": "dft", "energy_above_hull_meV_per_atom": 0, "magnetic_order": "none"}, "notes_on_the_results": {"notes": ["Every transition is moved up by 0.79 eV, which makes the least direct gap 2.84 eV, as in HSE06. The band gap in HSE06 is 2.79 eV, and without phonons nothing is absorbed between the two.", "The transition across r²SCAN+rVV10's least direct gap, at Γ, is weak: its Kane energy 2|p|²/m is 0.28 eV, as a mean over polarisations (0.42 across c and 0.00 along c). That is summed over the 2 transitions within about 0.03 eV of the lowest. The first transition at that point whose mean Kane energy is 1 eV or more lies 0.27 eV higher.", "Some polarisation reaches 1 per μm at 2.86 eV, and at 2.96 eV all of them do, a spread of 0.10 eV. By axis, it is first reached at 2.86 eV across c and 2.96 eV along c.", "Up to 10 eV, the mean ε₂, smoothed by 0.1 eV, has peaks of 1.9 at 3.8 eV, 8.4 at 7.2 eV and 4.5 at 8.0 eV.", "Sunlight (AM1.5G) offers 3.2 mA/cm² above the band gap of 2.79 eV, of which a film 500 nm thick on a mirror, with no reflection at its front, absorbs 2.6. With only the radiative loss of a perfect absorber with that gap, a film's efficiency would be 5.9%."]}, "run_times": {"this_property": ["HSE06 single point with band energies (16 atoms, 32 k-points, bands at 1 k-point): 25 s on 16 vCPUs (Intel Xeon).", "r²SCAN+rVV10 single point with independent-particle optics (16 atoms, 36 k-points, 18-point k-mesh for the optics, 145 bands, k·p interpolation between the k-points): 97 s on 4 vCPUs (Intel Xeon).", "r²SCAN+rVV10 single point with independent-particle optics (16 atoms, 36 k-points, 1 k-point for the optics, 30 empty bands): 38 s on 4 vCPUs (Intel Xeon).", "Together these used 16 vCPU-minutes."]}}